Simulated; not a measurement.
{"formula": "C2H9ClFeN3O3S", "space_group": "P-1", "property": "relaxed structure and formation energy", "method": {"name": "r²SCAN+rVV10", "program": "dft", "known_error": "On molecular and organic crystals with hydrogen in our tests, none with a Hubbard U, it put 14 formation energies 0.1 eV per atom below their measured enthalpies, and made volumes 5% too small, on average. Its competing phases and elements may have used any of our builds. Put on one zero, their energies agreed within 0.13 meV per atom in nine of ten, but about one magnetic run in fifty ended in another state."}, "notes": ["The hull is built from a list of measured and predicted phases of these elements, in the same method. Most of those were relaxed by a learned potential and then loosely by DFT, which in a few left the potential's cell as it was.", "In our tests the cohesive energies of 22 transition metals missed by 0.4 eV per atom on average, and a compound carries its elements' errors in proportion.", "The formation energy leaves out zero-point energy, which matters with so much hydrogen, and in our tests those of compounds rich in N–H bonds lay 0.06 to 0.19 eV per atom below their measured enthalpies.", "The cohesive energy is relative to free atoms, and not to free molecules.", "An organic compound can lie far above the hull and still keep, since its bonds change only over high barriers.", "The groups are judged by their atoms' distances, and leave out bonds to metals.", "A label such as C1 counts that element's sites, in the structure's order.", "Our list of phases has no other structure of this formula, so none was compared."], "caution": "Some of these results are doubtful; see the notes after them.", "structure": {"cell": {"a": 6.464, "b": 7.87, "c": 9.546, "alpha": 106.98, "beta": 90.64, "gamma": 113.1}, "sites": [["Fe", "2i", 0.0329, 0.3408, 0.4465], ["C", "2i", 0.252, 0.6566, 0.2782], ["C", "2i", 0.3349, 0.8683, 0.2849], ["O", "2i", 0.0891, 0.9011, 0.8472], ["O", "2i", 0.1615, 0.3384, 0.9516], ["O", "2i", 0.2059, 0.1784, 0.6149], ["N", "2i", 0.0451, 0.7891, 0.7281], ["N", "2i", 0.1433, 0.263, 0.555], ["N", "2i", 0.2875, 0.8773, 0.1351], ["H", "2i", 0.0772, 0.5715, 0.2234], ["H", "2i", 0.112, 0.806, 0.0986], ["H", "2i", 0.2654, 0.3127, 0.0088], ["H", "2i", 0.247, 0.9429, 0.3583], ["H", "2i", 0.2573, 0.4363, 0.9094], ["H", "2i", 0.3592, 0.5898, 0.2197], ["H", "2i", 0.3478, 1.0216, 0.1376], ["H", "2i", 0.3644, 0.8098, 0.0566], ["H", "2i", 0.5168, 0.9484, 0.323], ["S", "2i", 0.2708, 0.6382, 0.4639], ["Cl", "2i", 0.4709, 0.6836, 0.8479]], "relaxed_in": "r²SCAN+rVV10", "before_relaxation": {"source": "a measured one from the Crystallography Open Database", "space_group": "P-1", "cell": {"a": 6.63, "b": 7.984, "c": 9.722, "alpha": 106.34, "beta": 90.78, "gamma": 113.68}, "sites": [["Fe", "2i", 0.0373, 0.3401, 0.4472], ["C", "2i", 0.2435, 0.6562, 0.278], ["C", "2i", 0.3272, 0.865, 0.2802], ["O", "2i", 0.0825, 0.8983, 0.8444], ["O", "2i", 0.1682, 0.3326, 0.9444], ["O", "2i", 0.2165, 0.1785, 0.6122], ["N", "2i", 0.0398, 0.7903, 0.7284], ["N", "2i", 0.1508, 0.2607, 0.5548], ["N", "2i", 0.2817, 0.8722, 0.1317], ["H", "2i", 0.0856, 0.5843, 0.233], ["H", "2i", 0.1326, 0.8107, 0.1007], ["H", "2i", 0.2476, 0.297, 0.002], ["H", "2i", 0.2517, 0.9303, 0.3477], ["H", "2i", 0.2644, 0.4049, 0.8786], ["H", "2i", 0.3309, 0.5952, 0.2191], ["H", "2i", 0.3323, 0.9972, 0.1337], ["H", "2i", 0.3525, 0.8131, 0.07], ["H", "2i", 0.4892, 0.9333, 0.3147], ["S", "2i", 0.2699, 0.645, 0.4625], ["Cl", "2i", 0.473, 0.6919, 0.8548]]}}, "values": {"formation_energy_eV_per_atom": -0.446, "energy_above_hull_meV_per_atom": 317, "cohesive_energy_eV_per_atom": 3.88, "band_gap_eV": 1.82, "gap_is_direct": false, "least_direct_gap_eV": 1.83, "density_g_per_cm3": 1.94, "volume_Å3_per_atom": 10.57, "magnetic_order": "none", "covalent_groups_of_non_metals_per_formula_unit": {"C2H7NS": 1, "NO": 2, "H2O": 1}, "dimensions_of_bonding": 0, "is_polar": false, "nearest_neighbours_Å": {"O–H": 0.98, "N–H": 1.04, "C–H": 1.09, "O–N": 1.17, "Fe–N": 1.63, "C–S": 1.83, "H–Cl": 2.11}, "neighbours": {"Fe": "2 N at 1.63 Å (118° apart), 2 S at 2.19 and 2.20 Å and 1 Fe at 2.62 Å [FeN₂S₂ tetrahedron, angles 106 to 118°]", "C1": "2 H at 1.09 Å (109° apart), 1 C at 1.52 Å and 1 S at 1.83 Å (C–C–S 111°)", "C2": "2 H at 1.09 Å (108° apart), 1 N at 1.49 Å and 1 C at 1.52 Å (N–C–C 109°)", "O1 and O3": "1 N at 1.17 Å", "O2": "2 H at 0.98 Å (106° apart)", "N1 and N2": "1 O at 1.17 Å and 1 Fe at 1.63 Å (O–N–Fe 169 to 170°)", "N3": "3 H (2 at 1.04 and 1 at 1.05 Å) and 1 C at 1.49 Å", "H1, H4, H6 and H9": "1 C at 1.09 Å", "H2": "1 N at 1.05 Å, facing 1 O at 1.65 Å (N–H···O 170°)", "H3 and H5": "1 O at 0.98 Å, facing 1 Cl at 2.15 to 2.16 Å (O–H···Cl 169 to 171°)", "H7 and H8": "1 N at 1.04 Å, facing 1 Cl at 2.11 to 2.20 Å (N–H···Cl 164 to 170°)", "S": "1 C at 1.83 Å and 2 Fe at 2.19 and 2.20 Å", "Cl": "4 H at 2.11 to 2.20 Å"}, "lowest_mixture_of_other_formulas": [{"formula": "NH4Cl", "space_group": "P-43m", "share_of_atoms": 0.3, "formation_energy_eV_per_atom": -0.706, "structure_is_from": "the Materials Project"}, {"formula": "NH4CH2O2N", "space_group": "Ibam", "share_of_atoms": 0.258, "formation_energy_eV_per_atom": -0.731, "structure_is_from": "the Materials Project"}, {"formula": "NH4HCO3", "space_group": "Pccn", "share_of_atoms": 0.219, "formation_energy_eV_per_atom": -0.965, "structure_is_from": "the Materials Project"}, {"formula": "FeS2", "space_group": "Pnnm", "share_of_atoms": 0.075, "formation_energy_eV_per_atom": -0.57, "structure_is_from": "the Materials Project"}, {"formula": "Fe2O3", "space_group": "R-3c", "share_of_atoms": 0.062, "formation_energy_eV_per_atom": -1.735, "structure_is_from": "the Materials Project"}, {"formula": "C", "share_of_atoms": 0.055}, {"formula": "N2", "space_group": "P4_2/mnm", "share_of_atoms": 0.031, "formation_energy_eV_per_atom": -0.047, "structure_is_from": "the Materials Project"}], "energy_above_that_mixture_meV_per_atom": 317}, "measured": ["Measured at 153 K: a = 6.630 Å, b = 7.984 Å, c = 9.722 Å, α = 106.34°, β = 90.78° and γ = 113.68° (Dillinger et al., Dalton Transactions, 2007; COD 7005472). The relaxed volume is 5.5% smaller. In the measured cell, the relaxed fractional coordinates put every atom but H within 0.10 Å of its measured place, and every H within 0.35 Å. A measured place of H is often rough, above all where it was found with X-rays, which hardly see H and put it too near the atom that it is bonded to.", "Measured: volume 11.19 Å³/atom (153 K, diffraction)."], "notes_on_the_results": {"notes": ["DFT reaches this structure both by itself and after a learned potential has taken the relaxation's first steps. No distortion of lower symmetry was looked for, except any that an order of spins or orbitals brings, so the crystal may be unstable against one.", "Its volume ends 6% smaller than in the measured structure from which it began. The calculation leaves out thermal and zero-point expansion.", "The strongest bonds, judged by their lengths, form separate Fe₂C₄O₄N₆H₁₄S₂ and H₂O groups and single Cl atoms, and the shortest contact between those is O–H at 1.65 Å. Between atoms other than H it is O–N at 2.69 Å.", "The formation energy is relative to ferromagnetic bcc Fe, graphite, O₂ molecules, N₂ molecules, H₂ molecules, orthorhombic S₈ and Cl₂ molecules.", "The FeS₂ in the mixture lies 7 meV per atom below its usual form, which is in space group Pa-3 (COD 7700358).", "The relaxed crystal is itself among the listed phases, and the Materials Project or the COD lists a sample in its space group.", "No moments survive from a start with parallel spins.", "The band gap is indirect, from the zone-boundary point k = (0, 0.5, −0.5) to the zone-boundary point k = (0, 0.5, 0). The least direct gap lies at the zone-boundary point k = (0, 0.5, 0). Here k is in the reciprocal axes of the conventional cell.", "In our tests on crystals of molecules, so narrow a gap in r²SCAN+rVV10 was typically 40 to 50% narrower than HSE06's."]}, "run_times": {"relaxation_and_ground_state": ["The learned potential PET-OMat, first guess at the structure, which DFT may not use (40 atoms): 28 s on 4 vCPUs (AMD EPYC).", "r²SCAN+rVV10 single point, 2 runs (40 atoms, spin-polarised): 11 s (24 k-points) and 12 s (18 k-points) on 16 vCPUs (AMD EPYC).", "r²SCAN+rVV10 relaxation, 7 runs (40 atoms): from 8 s (24 k-points, 2 steps) to 60 s (18 k-points, spin-polarised, 20 steps) on 16 vCPUs (AMD EPYC), summing to 3.5 min.", "r²SCAN+rVV10 single point with band energies, 2 runs (40 atoms, 24 k-points): 11 s (bands at 59 k-points) and 22 s (bands at 104 k-points) on 16 vCPUs.", "Together these used 74 vCPU-minutes."]}}